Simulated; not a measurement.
{"formula": "NbV2Pt9", "space_group": "P4/mmm", "property": "electric field gradients and quadrupole couplings", "method": {"name": "r²SCAN", "program": "dft", "known_error": "These runs use the DFT code's usual PAW data, as the ground state did."}, "notes": ["The gradients are for atoms at rest. Vzz is the tensor's principal value of largest size. A coupling is the size of eQVzz/h, for the isotope's tabulated quadrupole moment Q (Stone, IAEA, INDC(NDS)-0833, 2021). A site's number counts its element's sites in the structure's order.", "Spin–orbit coupling is left out, which can move the gradients at and beside Pt. In our tests it moved some heavy elements' by next to nothing, and Bi's in Bi₂Se₃ by over half.", "The gradients are those of the magnetic state, whose order, uneven filling of the orbitals or slight distortion can give a site a gradient or an asymmetry that the structure's symmetry forbids. Where it makes a site's atoms differ, the largest is given. An NQR line leaves out the hyperfine field of that order, which would split it.", "The remaining notes are on the crystal's structure and ground state.", "r²SCAN can give a metal moments that are too large, or that the real one lacks, and can choose the wrong order."], "caution": "Some of these results are doubtful; see the notes after them.", "values": {"sites": {"Nb": {"Vzz_1e21_V_per_m2": null}, "V": {"Vzz_1e21_V_per_m2": 0.2, "asymmetry": 0.0, "isotope": "51V", "quadrupole_coupling_size_MHz": 0.246, "highest_NQR_line_MHz": 0.053}, "Pt1": {"Vzz_1e21_V_per_m2": -5.96, "asymmetry": 0.0, "Vzz_axis": "along c"}, "Pt2": {"Vzz_1e21_V_per_m2": -2.98, "asymmetry": 0.67, "Vzz_axis": "at right angles to c"}, "Pt3": {"Vzz_1e21_V_per_m2": -3.29, "asymmetry": 0.0, "Vzz_axis": "along c"}, "Pt4": {"Vzz_1e21_V_per_m2": -5.36, "asymmetry": 0.08, "Vzz_axis": "at right angles to c"}}}, "structure": {"cell": {"a": 3.934, "c": 11.766}, "sites": [["Nb", "1a", 0, 0, 0], ["V", "2g", 0, 0, 0.339], ["Pt", "1c", 0.5, 0.5, 0], ["Pt", "2e", 0, 0.5, 0.5], ["Pt", "2h", 0.5, 0.5, 0.3338], ["Pt", "4i", 0, 0.5, 0.1667]], "relaxed_in": "r²SCAN", "starting_structure": "a calculated one from the Alexandria database"}, "ground_state": {"method": "r²SCAN", "program": "dft", "energy_above_hull_meV_per_atom": 20, "magnetic_order": "ferromagnetic"}, "notes_on_the_results": {"notes": ["In 10²¹ V/m², Vzz comes out as +0.11 (asymmetry 0.00) at Nb. That isn't given as a value, since it changes much with the k-points.", "By Löwdin's projections in the DFT code, Pt1's d orbitals hold 8.92 electrons, and dxy + dx²−y² − (dxz + dyz)/2 − dz² is −0.04, with z along the axis of Vzz; Pt3's d orbitals hold 8.99 electrons, and dxy + dx²−y² − (dxz + dyz)/2 − dz² is +0.06, with z along the axis of Vzz; Pt4's d orbitals hold 8.95 electrons, and dxy + dx²−y² − (dxz + dyz)/2 − dz² is 0.00, with z along the axis of Vzz. These counts move charge from anions to cations, so they compare only between sites with like neighbours, and to about 0.03 electron. A positive imbalance makes Vzz more positive, but uneven p orbitals, which aren't counted, often outweigh it.", "The gradient at Pt1, Pt2, Pt3 and Pt4 is what is left of large parts that cancel.", "At V, a coarser mesh of k-points may change the gradient by up to a quarter, or by 0.04 × 10²¹ V/m² where it is small.", "We haven't compared a gradient at Pt1, Pt2, Pt3 and Pt4 with measurement, so the known error doesn't cover it."]}, "run_times": {"this_property": ["r²SCAN single point with electric field gradients (12 atoms, 1,014 k-points, spin-polarised): 50 s on 16 vCPUs (Intel Xeon).", "r²SCAN single point with electric field gradients on a coarser k-mesh as a check (12 atoms, 486 k-points, spin-polarised): 2.0 min on 4 vCPUs (Intel Xeon).", "r²SCAN single point (12 atoms, 648 k-points, spin-polarised): 37 s on 16 vCPUs (AMD EPYC).", "Together these used 31 vCPU-minutes."]}}